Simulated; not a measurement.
{"formula": "BaCu3Al2", "space_group": "Cmcm", "property": "relaxed structure and formation energy", "method": {"name": "r²SCAN", "program": "dft", "known_error": "On alloys and other crystals with few anions or none in our tests, it missed measured formation enthalpies by 0.05 eV per atom and volumes by 1.5% on average. Its competing phases and elements may have used any of our builds. Put on one zero, their energies agreed within 0.13 meV per atom in nine of ten, but about one magnetic run in fifty ended in another state."}, "notes": ["A learned potential took the relaxation's first steps, and DFT finished it. No distortion of lower symmetry was looked for, except any that an order of spins or orbitals brings, so the crystal may be unstable against one.", "The hull is built from a list of measured and predicted phases of these elements, in the same method. Most of those were relaxed by a learned potential and then loosely by DFT, which in a few left the potential's cell as it was.", "In our tests the cohesive energies of 22 transition metals missed by 0.4 eV per atom on average, and a compound carries its elements' errors in proportion.", "The states at the Fermi level are averaged over about 0.1 eV.", "A label such as Cu1 counts that element's sites, in the structure's order.", "The formation energy is relative to bcc Ba, fcc Cu and fcc Al.", "Our list of phases has no other structure of this formula, so none was compared."], "structure": {"cell": {"a": 10.572, "b": 8.066, "c": 5.275}, "sites": [["Ba", "4c", 0, 0.1675, 0.25], ["Cu", "4c", 0, 0.5762, 0.25], ["Cu", "8g", 0.2025, 0.7682, 0.25], ["Al", "8e", 0.3033, 0, 0]], "relaxed_in": "r²SCAN", "before_relaxation": {"source": "a calculated one from the Alexandria database", "space_group": "Cmcm", "cell": {"a": 10.587, "b": 8.111, "c": 5.357}, "sites": [["Ba", "4c", 0, 0.1673, 0.25], ["Cu", "4c", 0, 0.5773, 0.25], ["Cu", "8g", 0.1991, 0.7715, 0.25], ["Al", "8e", 0.3028, 0, 0]]}}, "values": {"formation_energy_eV_per_atom": -0.253, "energy_above_hull_meV_per_atom": 4, "cohesive_energy_eV_per_atom": 3.74, "band_gap_eV": 0.0, "states_at_fermi_level_per_eV_per_atom": 0.46, "unenhanced_sommerfeld_coefficient_mJ_per_K2_per_mol_of_atoms": 1.08, "density_g_per_cm3": 5.64, "volume_Å3_per_atom": 18.74, "magnetic_order": "none", "dimensions_of_bonding": 3, "is_polar": false, "nearest_neighbours_Å": {"Cu–Al": 2.52, "Ba–Cu": 3.25}, "neighbours": {"Ba": "11 Cu (9 at 3.25 to 3.44 and 2 at 3.87 Å), 8 Al (4 at 3.64 and 4 at 3.72 Å) and 2 Ba at 3.78 Å", "Cu1": "4 Al at 2.54 Å, 4 Cu (2 at 2.64 and 2 at 2.91 Å) and 3 Ba (1 at 3.30 and 2 at 3.35 Å)", "Cu2": "4 Al (2 at 2.52 and 2 at 2.53 Å), 3 Cu (1 at 2.64 and 2 at 2.84 Å) and 4 Ba (1 at 3.25, 2 at 3.44 and 1 at 3.87 Å)", "Al": "6 Cu (2 at 2.52, 2 at 2.53 and 2 at 2.54 Å), 2 Al at 2.64 Å and 4 Ba (2 at 3.64 and 2 at 3.72 Å)"}, "lowest_mixture_of_other_formulas": [{"formula": "BaCu2Al", "space_group": "R-3m", "share_of_atoms": 0.381, "formation_energy_eV_per_atom": -0.224, "structure_is_by_analogy": true}, {"formula": "BaCu9Al4", "space_group": "I4/mcm", "share_of_atoms": 0.333, "formation_energy_eV_per_atom": -0.228, "structure_is_from": "Alexandria"}, {"formula": "BaCu2Al3", "space_group": "Cmcm", "share_of_atoms": 0.286, "formation_energy_eV_per_atom": -0.336, "structure_is_from": "OQMD"}], "energy_above_that_mixture_meV_per_atom": 4}, "notes_on_the_results": {"notes": ["The relaxed crystal is itself among the listed phases, one from Alexandria.", "No lower state came from starting with parallel spins."]}, "run_times": {"relaxation_and_ground_state": ["The learned potential PET-MAD, first guess at the structure, which DFT may not use (12 atoms): 13 s on 4 vCPUs (Intel Xeon).", "r²SCAN single point, 5 runs (12 atoms): from 11 s (180 k-points, light settings) to 21 s (180 k-points, spin-polarised, light settings) on 4 vCPUs (AMD EPYC), summing to 88 s.", "r²SCAN relaxation, 2 runs (12 atoms): 12 s (384 k-points, 3 steps) and 15 s (192 k-points, 6 steps) on 16 vCPUs (AMD EPYC).", "r²SCAN single point with band energies (12 atoms, 192 k-points, bands at 180 k-points): 17 s on 16 vCPUs (AMD EPYC).", "Together these used 18 vCPU-minutes."]}}